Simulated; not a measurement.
{"formula": "ZnSO4", "space_group": "Pmn2_1", "property": "relaxed structure and formation energy", "method": {"name": "r²SCAN", "program": "dft", "known_error": "On oxides and halides in our tests, it missed measured formation enthalpies by 0.07 eV per atom and volumes by 1% on average. Its competing phases and elements may have used any of our builds. Put on one zero, their energies agreed within 0.13 meV per atom in nine of ten, but about one magnetic run in fifty ended in another state."}, "notes": ["A learned potential took the relaxation's first steps, and DFT finished it. No distortion of lower symmetry was looked for, except any that an order of spins or orbitals brings, so the crystal may be unstable against one.", "The hull is built from a list of measured and predicted phases of these elements, in the same method. Most of those were relaxed by a learned potential and then loosely by DFT, which in a few left the potential's cell as it was.", "A label such as O1 counts that element's sites, in the structure's order.", "The formation energy is relative to hcp Zn, orthorhombic S₈ and O₂ molecules.", "The gap in r²SCAN is typically 20 to 30% too narrow, by our tests."], "values": {"formation_energy_eV_per_atom": -1.539, "energy_above_hull_meV_per_atom": 29, "cohesive_energy_eV_per_atom": 4.17, "band_gap_eV": 4.9, "gap_is_direct": false, "least_direct_gap_eV": 5.0, "density_g_per_cm3": 4.18, "volume_Å3_per_atom": 10.68, "magnetic_order": "none", "dimensions_of_bonding": 3, "is_polar": true, "nearest_neighbours_Å": {"S–O": 1.46, "Zn–O": 2.02}, "neighbours": {"Zn": "6 O at 2.02 to 2.24 Å [ZnO₆ octahedron, uneven bonds, angles 63 to 122°]", "S": "4 O (2 at 1.46 and 2 at 1.51 Å)", "O1": "1 S at 1.46 Å and 1 Zn at 2.08 Å (S–O–Zn 146°)", "O2": "1 S at 1.46 Å and 1 Zn at 2.18 Å (S–O–Zn 127°)", "O3": "1 S at 1.51 Å and 2 Zn at 2.02 and 2.24 Å"}, "shortest_distances_of_other_pairs_Å": {"Zn–Zn": 3.84}, "lowest_mixture_of_other_formulas": [{"formula": "Zn3O(SO4)2", "space_group": "P2_1/m", "share_of_atoms": 0.583, "formation_energy_eV_per_atom": -1.571, "structure_is_from": "the Materials Project"}, {"formula": "ZnS2O7", "space_group": "P-1", "share_of_atoms": 0.417, "formation_energy_eV_per_atom": -1.439, "structure_is_by_analogy": true}], "energy_above_that_mixture_meV_per_atom": -23}, "measured": ["Measured on ZnSO4 (Pnma): cohesive energy 2389 kJ/mol, or 4.1267 eV per atom (enthalpy of atomisation at 298.15 K).", "Measured on ZnSO4 (Pnma): cohesive energy 2389 kJ/mol, or 4.1267 eV per atom (standard enthalpy of atomisation at 298 K).", "Measured on ZnSO4 (Pnma): cohesive energy 4.1267 eV per atom (atomisation enthalpy at 298 K).", "Measured on ZnSO4 (zinkosite, Pnma): density 3.883 g/cm³ (298 K).", "Measured on ZnSO4 (orthorhombic, Pnma): density 3.8 g/cm³ (298 K).", "Measured on ZnSO4 (Pnma): formation enthalpy -1.6903 eV/atom (298 K).", "Measured on ZnSO4 (orthorhombic, Pnma): formation enthalpy -982.8 kJ/mol (298 K).", "Measured on ZnSO4 (orthorhombic, Pnma): formation enthalpy -980 kJ/mol.", "Measured on ZnSO4 (Pnma): volume 11.48 Å³/atom (diffraction).", "Measured on ZnSO4 (Pnma): volume 11.55 Å³/atom (diffraction)."], "structure": {"cell": {"a": 5.879, "b": 4.7, "c": 4.638}, "sites": [["Zn", "2a", 0, 0.0885, 0], ["S", "2a", 0, 0.6669, 0.4381], ["O", "2a", 0, 0.3704, 0.3468], ["O", "2a", 0, 0.6953, 0.7517], ["O", "4b", 0.2001, 0.8216, 0.3093]], "relaxed_in": "r²SCAN", "before_relaxation": {"source": "a calculated one from the Open Quantum Materials Database", "space_group": "Pmn2_1", "cell": {"a": 5.919, "b": 4.66, "c": 4.624}, "sites": [["Zn", "2a", 0, 0.0929, 0], ["S", "2a", 0, 0.6669, 0.4441], ["O", "2a", 0, 0.3659, 0.3555], ["O", "2a", 0, 0.6951, 0.7599], ["O", "4b", 0.1992, 0.8225, 0.313]]}}, "notes_on_the_results": {"notes": ["Through its 6 O, Zn shares an edge with 1 S, and corners with 4 Zn (Zn–O–Zn 129°) and 4 S. Through its 4 O, S shares an edge with 1 Zn, and corners with 4 Zn.", "The crystal lies 29 meV per atom above another structure of this formula, one built by analogy with a form of MgSO₄, in space group Cmcm. That structure has a formation energy of −1.568 eV per atom and 11.1 Å³ per atom, and is listed with 12 atoms in its primitive cell. On its own mesh of k-points, that structure's gap is 4.5 eV in r²SCAN.", "Another structure of this formula, a measured one (COD 9009831) in space group Pnma, lies 27 meV per atom below the crystal.", "No moments survive from a start with parallel spins.", "The band gap is indirect, from the zone-boundary point k = (0, 0.5, 0) to Γ. The least direct gap lies at Γ. Here k is in the reciprocal axes of the conventional cell."]}, "run_times": {"relaxation_and_ground_state": ["The learned potential PET-MAD, first guess at the structure, which DFT may not use (12 atoms): 7 s on 4 vCPUs (AMD EPYC).", "r²SCAN single point, 2 runs (12 atoms): 11 s (72 k-points, spin-polarised) and 16 s (300 k-points) on 4 vCPUs (Intel Xeon).", "r²SCAN relaxation (12 atoms, 72 k-points, 6 steps): 18 s on 4 vCPUs (Intel Xeon).", "r²SCAN single point with band energies, 3 runs (12 atoms, 72 k-points): from 9 s (bands at 7 k-points) to 17 s (bands at 108 k-points) on 4 vCPUs (Intel Xeon), summing to 37 s.", "Together these used 5.9 vCPU-minutes."]}}